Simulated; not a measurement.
{"property": "binding of a point defect to a dislocation", "host": "BP", "host_structure": "zinc-blende", "dislocation": "30° Shockley partial", "burgers_vector": "1/6⟨112⟩, 1.85 Å long", "line": "⟨110⟩", "glide_plane": "{111}", "core": "P core", "form": "glide set, with its core atoms paired along the line", "defect": "Ti in place of B", "series": ["Substitutes for B, and its vacancy, at the 30° Shockley partial (P core) in BP, by defect", "Ti in place of B at the dislocations of BP, by dislocation"], "definition": "The defect's energy in the perfect crystal less that at its best place found at the core, each over the same cell without it, so that a positive value means attraction. The defect is defined by the atoms added and removed, and may take any shape. The main value has the Fermi level at the middle of each method's own gap, and on each side the charge that HSE06 makes stable there, among those found. The cores' own bands keep their filling.", "cell": "A periodic cell of 576 atoms, 12.8 Å long along the line, has two straight dislocations of opposite sign, joined by a ribbon of intrinsic stacking fault. Each lies 15 Å from the nearest other, and the cell was strained to cancel its mean stress, except along the line. The two cores are chemically unlike, and can carry opposite charges, which shifts each one's electrostatic potential. One dislocation takes the defect.", "method": "Plane-wave PAW DFT in our DFT code, at 0 K, with no vibrations or spin–orbit coupling. Every run has a cutoff of 330 eV (the middle of its fade, and below the program's default for many elements) and Gaussian smearing of 0.01 eV. r²SCAN relaxed the structures, at its own lattice. The values in HSE06 and a dielectric-dependent r²SCAN hybrid (11.4% exact exchange, which is 1/ε∞ in r²SCAN) are single points on those. Each supercell's energy follows our DFT code's search for lower electronic states, magnetic ones included. The reference is a perfect supercell of 576 atoms with the same length along the line. Forces are under 0.02 eV/Å, at the k-point (¼, ¼, ¼). Charged cells have Kumagai and Oba's correction, with r²SCAN's static permittivity (a mean of 8.8), and the two cells are aligned by the potential at the atoms farthest from the cores. A charge counts only where our own test finds its carriers bound to the defect, and not spread through the cell or along a core. A carrier that only a hybrid's own relaxation would trap is missed.", "search": "At the core the learned potential PET-MAD made 68 relaxations, from unlike sites and from random leaps. At each charge of the main search another learned potential relaxed 48 starts. DFT relaxed 18 structures: the lowest of those and some sites picked for their strain or bonding, and at other charges its own lowest. The perfect crystal was searched likewise, with 7 in DFT.", "known_errors": "This kind of calculation missed its small check against measurements. In Si, r²SCAN binds neutral O 44% and neutral B 90% more strongly than measured, and neutral Au 53% more weakly, though measurements average over sites. A weaker check of sites, mostly against images of nitride alloys, passed with 9 of 10: in eight cases in GaN, AlN and diamond (four from one experiment) r²SCAN puts the solute on the observed side of the core, as its size alone would, and in GaN it picks the dislocation that gathers more Al, but not the one that gathers more Mg. Binding energies in other hosts, and the charge levels, are unchecked. In 15 repeats, a cell with 1.8 times the atoms changed r²SCAN's binding by 0.025 eV (3%) on average, and by up to 0.08 eV (20%) for a charged dopant in GaAs. In 5, a longer line changed it by 0.016 eV (1%) on average. In 29 random cases, two searches from different seeds, one twice as wide and neither with exchanges of atoms, gave main values within 0.05 eV in 25. For a vacancy and an interstitial in SiC they differed by 0.6 and 0.7 eV (19 and 66%). In 6 cases the energy at some charge differed by over 0.1 eV, so the other charges and the levels are less sure. On 67 bindings in 14 semiconductors, r²SCAN in VASP differed by 0.024 eV (2%) on average, and at most by 0.18 eV (43%), for Cu in InP. That leaves out five in which VASP ended in another spin state, and those in which it gave no value. In 58 tests of r²SCAN, PBEsol and RPBE on small cells, these settings gave forces within 0.5% of those at 600 eV with the default cores.", "charge": {"at_the_core": 0, "in_the_perfect_crystal": 0}, "binding_energy_eV": {"r²SCAN": 2.22, "HSE06": 2.18, "dielectric-dependent r²SCAN hybrid": 2.21}, "agreement": "All find attraction. They span 0.04 eV, or 2% of their mean size.", "by_charge": {"+1": {"r²SCAN at the core": "5 P + 3 B at 2.29–2.81 Å, 0.0 μB", "r²SCAN in the perfect crystal": "4 P + 3 B at 2.23–2.65 Å, 0.0 μB", "binding_eV": {"r²SCAN": 1.86, "HSE06": 1.84}}, "0": {"r²SCAN at the core": "5 P + 3 B at 2.30–2.71 Å, 1.0 μB", "r²SCAN in the perfect crystal": "4 P at 2.28 Å, 1.0 μB", "binding_eV": {"r²SCAN": 2.22, "HSE06": 2.18}}, "−1": {"r²SCAN at the core": "5 P + 1 B at 2.22–2.69 Å, 0.0 μB", "r²SCAN in the perfect crystal": "4 P at 2.27 Å, 2.0 μB", "binding_eV": {"r²SCAN": 2.6, "HSE06": 2.58}}, "−2": {"r²SCAN at the core": "5 P at 2.25–2.58 Å, 1.0 μB", "r²SCAN in the perfect crystal": "not calculated"}}, "charge_levels": {"about": "Transitions between the charges that count, in eV above the perfect crystal's valence edge, so with no shallow, hydrogen-like ones. HSE06 has only the charges that r²SCAN makes stable, or nearly so, in or near its gap, at the core or in the crystal. The core's are given only within the window in which the clean core stays neutral, as judged by the clean array's bands and by opening a bond to trap two carriers.", "r²SCAN": {"crystal's_gap": 1.42, "in_the_perfect_crystal": {"+1/0": 0.81, "0/−1": 1.29}, "window": [0.15, 1.15], "at_the_core": {"+1/0": 0.45, "0/−1": 0.91, "−1/−2": 1.07}, "binding_eV_with_the_Fermi_level_at_the_window's_ends": [1.86, 2.53]}, "HSE06": {"crystal's_gap": 1.96, "in_the_perfect_crystal": {"+1/0": 0.95, "0/−1": 1.75}, "window": [0.16, 1.68], "at_the_core": {"+1/0": 0.6, "0/−2": 1.33}, "binding_eV_with_the_Fermi_level_at_the_window's_ends": [1.84, 2.88]}}, "by_place": {"about": "r²SCAN's binding at each unlike place that it relaxed, with the charge 0 there and in the perfect crystal. It leaves out 1 where the defect didn't hold that charge or the other dislocation changed, which may be lower.", "columns": ["x from the core's middle (Å)", "y", "the clean site's volume (% over the crystal's)", "nearest atoms", "binding (eV)"], "rows": [[0.0, 2.7, 5.9, "5 P + 3 B at 2.30–2.71 Å", 2.22], [0.0, 2.7, 7.0, "5 P + 3 B at 2.30–2.72 Å", 2.19], [-2.2, 0.5, 7.5, "5 P + 2 B at 2.22–2.70 Å", 1.6], [1.0, -0.6, 7.2, "4 P + 2 B at 2.21–2.75 Å", 1.5], [0.8, -6.3, -3.3, "5 P + 3 B at 2.23–2.77 Å", 0.26], [-6.6, -7.9, 0.0, "4 P at 2.28 Å", 0.0, "between the dislocations"]]}, "structures_in_r²SCAN": {"about": "Of the main states. Atoms are given in Å from the guest, with z along the line, and at the core y normal to {111}. The crystal's nearest neighbours are 1.96 Å apart. A Löwdin charge depends on its basis, and suits only a comparison of the two places.", "clean_core": {"period_ang": 6.42, "in_6.42_ang_of_line": {"rings_of_3_4_5_or_7_atoms": {"5": 3}, "atoms_without_their_four_usual_neighbours": {"P bonded to 3 B and 1 P": 2}}, "shortest_and_longest_bonds_ang": {"B–P": [1.9, 2.08], "P–P": [2.35, 2.35]}, "least_and_greatest_bond_angle_deg": [92, 123]}, "at_the_core": {"ang_from_the_core's_middle": 2.7, "side": "away from the extra half-plane (stretched)", "clean_site's_Voronoi_volume_percent_over_the_crystal's": 5.9, "clean_site's_neighbours": {"P": 4}, "electron's_potential_energy_at_the_clean_site_over_the_far_atoms'_eV": -0.65, "nearest_atoms": "5 P + 3 B at 2.30–2.71 Å", "ang_off_its_site": 0.85, "host_atoms_that_moved_over_0.3_bonds": 0, "Lowdin_charge_e": 0.65, "moment_added_to_the_cell_muB": 1.0, "guest's_Hirshfeld_moment_muB": 0.65, "atoms": ["Ti 0.00 0.00 0.00", "P 0.48 2.08 -0.86", "P -1.77 -0.84 -1.22", "P 1.76 -0.92 1.20", "B -2.47 -0.09 0.51", "P 1.35 -0.72 -2.05", "B 0.53 -0.18 2.53", "B -0.49 2.56 0.77", "P -1.46 -0.80 2.14", "P 0.48 1.84 2.43", "P -2.38 1.90 0.61"]}, "in_the_perfect_crystal": {"nearest_atoms": "4 P at 2.28 Å", "ang_off_its_site": 0.02, "host_atoms_that_moved_over_0.3_bonds": 0, "Lowdin_charge_e": 0.74, "moment_added_to_the_cell_muB": 1.0, "guest's_Hirshfeld_moment_muB": 0.68, "relaxation_volume_from_the_cell's_pressure_ang3": 18.4, "atoms": ["Ti 0.00 0.00 0.00", "P 0.00 2.28 0.00", "P -2.15 -0.76 0.00", "P 1.10 -0.78 -1.83", "P 1.10 -0.78 1.84", "B 0.01 -0.01 -3.25", "B 0.01 -0.01 3.25", "B 1.91 2.66 0.00", "B -1.87 -2.69 0.00", "B -0.95 2.68 -1.64", "B -2.85 -0.01 -1.64", "B -0.95 2.68 1.65", "B -2.85 -0.01 1.65", "B 2.87 -0.02 -1.64", "B 2.87 -0.02 1.64", "B 0.97 -2.71 -1.64", "B 0.97 -2.71 1.64"]}}, "run_times": ["r²SCAN relaxation of the host alone in the dipole's cell, with a search for lower electronic states, in our DFT code (576 atoms): 23 s on one H100.", "a search of a defect's sites and shapes, with the learned potential PET-MAD, 2 runs (576 atoms): 434 to 588 s each on 16 vCPUs (AMD EPYC 9755).", "r²SCAN relaxation of the defect in the dipole's cell, with a search for lower electronic states, in our DFT code, 18 runs (576 atoms): 31 to 53 s each on one H100.", "relaxations with a learned potential, and not DFT, 7 runs (576 atoms): 5 to 21 s each on one shared H100.", "r²SCAN relaxation of the host after the guest has left, in the dipole's cell, with a search for lower electronic states, in our DFT code, 4 runs (576 atoms): 19 to 22 s each on one H100.", "HSE06 single point of the defect in the dipole's cell, with a search for lower electronic states, in our DFT code, 4 runs (576 atoms): 39 to 92 s each on one H100.", "HSE06 single point of the host alone in the dipole's cell, with a search for lower electronic states, in our DFT code (576 atoms): 33 s on one H100.", "r²SCAN relaxation of carriers that the clean core traps, in the dipole's cell, with a search for lower electronic states, in our DFT code, 2 runs (576 atoms): 20 to 26 s each on one H100.", "HSE06 single point of carriers that the clean core traps, in the dipole's cell, with a search for lower electronic states, in our DFT code (576 atoms): 36 s on one H100.", "dielectric-dependent r²SCAN hybrid single point of the defect in the dipole's cell, with a search for lower electronic states, in our DFT code (576 atoms): 68 s on one H100.", "dielectric-dependent r²SCAN hybrid single point of the host alone in the dipole's cell, with a search for lower electronic states, in our DFT code (576 atoms): 44 s on one H100.", "r²SCAN relaxation of the host alone in the perfect supercell, with a search for lower electronic states, in our DFT code (576 atoms): 20 s on one H100.", "r²SCAN relaxation of the defect in the perfect supercell, with a search for lower electronic states, in our DFT code, 7 runs (576 atoms): 30 to 46 s each on one H100.", "HSE06 single point of the defect in the perfect supercell, with a search for lower electronic states, in our DFT code, 3 runs (576 atoms): 40 to 95 s each on one H100.", "HSE06 single point of the host alone in the perfect supercell, with a search for lower electronic states, in our DFT code (576 atoms): 32 s on one H100.", "dielectric-dependent r²SCAN hybrid single point of the defect in the perfect supercell, with a search for lower electronic states, in our DFT code (576 atoms): 88 s on one H100.", "dielectric-dependent r²SCAN hybrid single point of the host alone in the perfect supercell, with a search for lower electronic states, in our DFT code (576 atoms): 41 s on one H100."]}